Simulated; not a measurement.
{"formula": "SrFeO2", "space_group": "P4/mmm", "property": "altermagnetism and spin splitting", "method": {"name": "r²SCAN+U (U = 2.5 eV on Fe)", "program": "dft", "known_error": "Its classing of a given order agreed with a second analysis for all 137 antiferromagnets in our tests, so it is as sure as the calculated order and structure."}, "notes": ["The remaining notes are on the crystal's structure and ground state.", "In our tests on oxides, the gap in r²SCAN with a U missed measured ones by 0.5 eV on average, and was about as often too wide as too narrow.", "r²SCAN+U can choose the wrong magnetic order, or give one to a crystal that really has none."], "caution": "The crystal's structure or ground state is in some doubt; see the notes after the results.", "structure": {"cell": {"a": 4.006, "c": 3.456}, "sites": [["Sr", "1a", 0, 0, 0], ["Fe", "1d", 0.5, 0.5, 0.5], ["O", "2e", 0, 0.5, 0.5]], "relaxed_in": "r²SCAN+U (U = 2.5 eV on Fe)", "starting_structure": "a measured one from the Crystallography Open Database"}, "values": {"is_altermagnet": false, "largest_spin_moment_within_a_sphere_μB": 3.38}, "measured": ["Measured: ordered moment 3.6 μB (for Fe, 10 K, neutron powder diffraction).", "Measured: ordered moment 3.6 μB (for Fe, at 10 K, by neutron diffraction, on a powder)."], "ground_state": {"method": "r²SCAN+U", "program": "dft", "energy_above_hull_meV_per_atom": 26, "magnetic_order": "antiferromagnetic"}, "notes_on_the_results": {"notes": ["In the calculated order, spins are opposed in all of the Fe–Fe pairs at 3.46 Å and in all at 4.01 Å. The real crystal's pattern can be another.", "It isn't an altermagnet, since a translation takes one spin's atoms to the other's, which makes the two spins' bands the same at every k-point. None of the orders that were searched is one.", "The remaining notes are on the crystal's structure and ground state.", "The lowest calculated mixture of competing phases rests on the fitted energy of Fe, with which that metal's compounds are usually off by 0.1 eV for each of its atoms, and seldom by over 0.3. Alloys and other metal-rich compounds of Fe are left out in r²SCAN+U, and one of them might lower the mixture."]}}